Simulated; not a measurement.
{"formula": "SrCa7", "space_group": "Fm-3m", "property": "Bader charges", "method": {"name": "r²SCAN, with Bader's analysis of the density", "program": "our DFT code", "known_error": "In our tests on over 100 crystals, our DFT code's and VASP's mean charges of an element differed by 0.01 e in the median, and by about 0.3 e at most, in perchlorates, where our DFT code's match a calculation with all the electrons."}, "notes": ["Sites are numbered by element in the order of the structure's list, and are given only where an element's atoms differ by 0.05 e or more.", "A Bader charge is not an oxidation state: in a salt it's usually smaller, and in an alloy it also counts how the atoms share the space.", "Our own script averages the atoms' charges, and gives any maximum of the density on a bond between two like atoms of a non-metal or metalloid to those atoms.", "Electrons between the atoms, as in an electride, count as an atom's unless the density has a maximum there."], "values": {"mean_charges_e": {"Sr": 0.84, "Ca": -0.03}, "charges_of_unlike_sites_e": {"Ca1": 0.63, "Ca2": -0.14}, "mean_basin_volumes_Å3": {"Sr": 32.3, "Ca": 44.9}, "electrons_outside_the_atoms_per_formula_unit": 0.61}, "structure": {"cell": {"a": 11.273}, "sites": [["Sr", "4a", 0, 0, 0], ["Ca", "4b", 0.5, 0.5, 0.5], ["Ca", "24d", 0, 0.25, 0.25]], "relaxed_in": "r²SCAN", "starting_structure": "a calculated one from the Alexandria database"}, "ground_state": {"method": "r²SCAN", "program": "our DFT code", "energy_above_hull_meV_per_atom": 14, "magnetic_order": "none"}, "notes_on_the_results": {"notes": ["The density has maxima away from the nuclei, whose 0.61 electrons per formula unit belong to no atom.", "The basins leave out 3% of the cell, where the density is under 0.001 electrons per bohr³ or belongs to no atom."]}, "run_times": {"this_property": ["Our DFT code, r²SCAN single point with Bader charges (8 atoms, 7×7×7 k-mesh): 17 s on 4 vCPUs (AMD EPYC)."]}}